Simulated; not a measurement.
{"formula": "PtIn3", "space_group": "Pnma", "property": "electric field gradients and quadrupole couplings", "method": {"name": "r²SCAN", "program": "dft", "known_error": "These runs use's own PAW data, which differ from the ground state's."}, "notes": ["The gradients are for atoms at rest. Vzz is the tensor's principal value of largest size. A coupling is the size of eQVzz/h, for the isotope's tabulated quadrupole moment Q (Stone, IAEA, INDC(NDS)-0833, 2021). A site's number counts its element's sites in the structure's order.", "Spin–orbit coupling is left out, which can move the gradients at and beside Pt and In. In our tests it moved some heavy elements' by next to nothing, and Bi's in Bi₂Se₃ by over half.", "We haven't compared a gradient at Pt with measurement, so the known error doesn't cover it."], "caution": "Some of these results are doubtful; see the notes after them.", "structure": {"cell": {"a": 7.387, "b": 8.413, "c": 5.556}, "sites": [["Pt", "4c", 0.121, 0.25, 0.0559], ["In", "4c", 0.4981, 0.25, 0.9183], ["In", "8d", 0.1765, 0.5504, 0.8553]], "relaxed_in": "r²SCAN", "starting_structure": "a calculated one from the Alexandria database"}, "values": {"sites": {"Pt": {"Vzz_1e21_V_per_m2": -2.75, "asymmetry": 0.72, "Vzz_axis": "at 67° to its shortest bond (to In)"}, "In1": {"Vzz_1e21_V_per_m2": -8.73, "asymmetry": 0.87, "isotope": "115In", "quadrupole_coupling_size_MHz": 163, "highest_NQR_line_MHz": 25.4}, "In2": {"Vzz_1e21_V_per_m2": 9.02, "asymmetry": 0.89, "isotope": "115In", "quadrupole_coupling_size_MHz": 168, "highest_NQR_line_MHz": 26.2}}}, "ground_state": {"method": "r²SCAN", "program": "dft", "energy_above_hull_meV_per_atom": 72, "magnetic_order": "none"}, "notes_on_the_results": {"notes": ["At Pt, a coarser mesh of k-points changes the gradient by 7%.", "By Löwdin's projections in the DFT code, Pt's d orbitals hold 9.07 electrons, and dxy + dx²−y² − (dxz + dyz)/2 − dz² is 0.00, with z along the axis of Vzz. These counts move charge from anions to cations, so they compare only between sites with like neighbours, and to about 0.03 electron. A positive imbalance makes Vzz more positive, but uneven p orbitals, which aren't counted, often outweigh it.", "The gradient at Pt is what is left of large parts that cancel.", "At In1 and In2, a coarser mesh of k-points may change the gradient by up to a quarter, or by 0.04 × 10²¹ V/m² where it is small.", "Where the asymmetry is near 1, Vzz's sign and axis say little.", "The remaining notes are on the crystal's structure and ground state.", "Another structure of this formula, one from Alexandria in space group Cmcm, lies 20 meV per atom below the crystal."]}, "run_times": {"this_property": ["r²SCAN single point with electric field gradients (16 atoms, 540 k-points): 86 s on 4 vCPUs (Intel Xeon).", "r²SCAN single point with electric field gradients on a coarser k-mesh as a check (16 atoms, 280 k-points): 42 s on 4 vCPUs (Intel Xeon).", "r²SCAN single point (16 atoms, 280 k-points): 29 s on 16 vCPUs (Intel Xeon).", "Together these used 16 vCPU-minutes."]}}